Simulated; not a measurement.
{"formula": "Ba2Lu2O5", "space_group": "P4/mmm", "property": "electronic permittivity and Born charges", "method": {"name": "HSE06 perturbation theory, with the ions held, on the structure from r²SCAN", "program": "dft", "known_error": "In our tests of HSE06 on 19 crystals without moments, the electronic permittivity was typically 2% from the measured one, and at worst 35% too low."}, "notes": ["The indices and the reflectance, at normal incidence, hold well below the gap and above the vibrations, and the polarisability is by Clausius and Mossotti's relation. A single permittivity is a mean over directions, and the single index and the reflectance follow from the mean electronic permittivity. The principal indices are listed lowest first, and the birefringence is their spread.", "Tensors have x along a and y in the plane of a and b, and a Born tensor is that of the atom at its site's listed position, with a row for each direction of the field. An element's sites are numbered in the structure's order.", "The structure's stability wasn't tested in HSE06.", "The remaining notes are on the crystal's structure and ground state.", "The gap in r²SCAN is typically 20 to 30% too narrow, by our tests."], "caution": "The crystal's structure or ground state is in some doubt; see the notes after the results.", "values": {"electronic_permittivity": 3.76, "refractive_index": 1.94, "principal_refractive_indices": [1.931, 1.931, 1.953], "birefringence": 0.022, "reflectance_below_the_gap": 0.102, "electronic_polarisability_Å3_per_formula_unit": 17.7, "electronic_permittivity_tensor": [[3.73, 0, 0], [0, 3.73, 0], [0, 0, 3.81]], "born_charges_e": [{"site": "Ba1", "mean": 2.71, "tensor": [[2.67, 0, 0], [0, 2.67, 0], [0, 0, 2.77]]}, {"site": "Ba2", "mean": 2.66, "tensor": [[2.39, 0, 0], [0, 2.39, 0], [0, 0, 3.21]]}, {"site": "Lu", "mean": 3.48, "tensor": [[3.85, 0, 0], [0, 3.85, 0], [0, 0, 2.75]]}, {"site": "O1", "mean": -2.28, "tensor": [[-1.72, 0, 0], [0, -1.72, 0], [0, 0, -3.39]]}, {"site": "O2", "mean": -2.52, "tensor": [[-3.36, 0, 0], [0, -2.16, 0], [0, 0, -2.02]]}]}, "structure": {"cell": {"a": 4.307, "c": 8.331}, "sites": [["Ba", "1a", 0, 0, 0], ["Ba", "1b", 0, 0, 0.5], ["Lu", "2h", 0.5, 0.5, 0.2465], ["O", "1c", 0.5, 0.5, 0], ["O", "4i", 0, 0.5, 0.2869]], "relaxed_in": "r²SCAN", "starting_structure": "a calculated one from the Open Quantum Materials Database"}, "ground_state": {"method": "r²SCAN", "program": "dft", "energy_above_hull_meV_per_atom": 68, "magnetic_order": "none"}, "notes_on_the_results": {"notes": ["The remaining notes are on the crystal's structure and ground state.", "Another structure of this formula, one built by analogy in space group Pbam, lies 38 meV per atom below the crystal."]}, "run_times": {"this_property": ["HSE06 single point (9 atoms, 36 k-points): 9 s on 16 vCPUs (AMD EPYC).", "HSE06 DFPT permittivity and Born charges with their ground state (9 atoms, 36 k-points, further k-points of its own for the field's response): 46 s on 16 vCPUs (AMD EPYC).", "Together these used 15 vCPU-minutes."]}}